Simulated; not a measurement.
{"formula": "Rb3Ag2PdBr9", "space_group": "P-3m1", "property": "orbital make-up of the electronic states", "method": {"name": "r²SCAN+rVV10, with Löwdin's projections of the states", "program": "our DFT code", "known_error": "In our tests on 61 crystals, our DFT code and VASP agreed within 0.05 eV on a centre and 1 point on a share nine times in ten, but another choice of orbitals often changes a share by 10 to 60% of itself, and typically moves a centre by 0.1 eV, or by 0.3 for an early metal's d and 0.7 for a metal's p."}, "notes": ["Our DFT code projects the states on free atoms' orbitals, made orthogonal by Löwdin's method, and our own script averages over energy, so counts and shares are approximate.", "A shell's centre is the mean energy of the middle 80% of its filled states, over all its element's atoms, and its marks are the means around their 10% and 90% points. Its count includes its share of the bonds, so a formally empty shell has one too.", "Energies are from the Fermi level, and states are counted down to −12 eV, or −17 for Rb 4p and Br 4p. A shell may have gaps between its marks, so its centre is a mean and needn't be a level. Weight in a distant band can pull a mark far out, and the centre too.", "Densities of states are of both spins, and are converged to about 5%, except beside narrow peaks and in dips. Those at the Fermi level are averaged over about 0.1 eV, so beside a steep edge they take in its tail.", "The empty d shell of Rb isn't projected on, though those of Ca, Sr and Ba are. So the other atoms' figures take in part of that weight, and can read up to about a fifth higher than they would beside one of those three.", "The rest of the states lies in shells that aren't named, such as most elements' outer s, or in no orbital, as between the atoms. Most metals' empty p shells aren't projected on, so their neighbours' counts and shares take in part of that weight.", "These states are calculated without spin–orbit coupling, which would split Br 4p and Rb 4p."], "caution": "The crystal's structure or ground state is in some doubt; see the notes after the results.", "structure": {"cell": {"a": 7.494, "c": 9.128}, "sites": [["Rb", "1a", 0, 0, 0], ["Rb", "2d", "1/3", "2/3", 0.3243], ["Ag", "2d", "1/3", "2/3", 0.8285], ["Pd", "1b", 0, 0, 0.5], ["Br", "3e", 0.5, 0, 0], ["Br", "6i", 0.1609, 0.8391, 0.66]], "relaxed_in": "r²SCAN+rVV10", "starting_structure": "a calculated one from the Alexandria database"}, "values": {"filled_shells": {"Rb 4p": {"electrons_per_atom": 6.0, "centre_eV": -10.03, "lower_mark_eV": -10.1, "upper_mark_eV": -10.0}, "Ag 4d": {"electrons_per_atom": 9.7, "centre_eV": -3.58, "lower_mark_eV": -4.8, "upper_mark_eV": -1.7}, "Pd 4d": {"electrons_per_atom": 8.7, "centre_eV": -3.1, "lower_mark_eV": -4.9, "upper_mark_eV": -1.3}, "Br 4p": {"electrons_per_atom": 5.5, "centre_eV": -2.27, "lower_mark_eV": -4.6, "upper_mark_eV": -1.0}}, "states_at_the_fermi_level_per_eV_per_atom": 0.22, "mean_states_per_eV_per_atom_in_ranges_from_the_fermi_level": {"−1.5 to 0 eV": 0.91, "−0.3 to 0 eV": 0.29, "0 to 0.3 eV": 0.17, "0 to 1.5 eV": 0.18}, "shares_at_the_fermi_level_percent": {"Br 4p": 63, "Ag 4d": 17, "Pd 4d": 14, "the rest": 6}, "states_at_the_fermi_level_per_eV_per_atom_of_its_element": {"Ag 4d": 0.29, "Pd 4d": 0.47, "Br 4p": 0.23}}, "ground_state": {"method": "r²SCAN+rVV10", "program": "our DFT code", "energy_above_hull_meV_per_atom": 8, "magnetic_order": "none"}, "notes_on_the_results": {"notes": ["Within 1.5 eV of the Fermi level the density of states, per eV and atom and averaged over about 0.1 eV, is highest (2.23) at −1.40 eV. It stays above half of that from −2.12 to −0.98 eV, which reaches beyond those 1.5 eV. Within 1.5 eV of the Fermi level it is lowest (0.001) at the upper end of that range.", "The remaining notes are on the crystal's structure and ground state.", "In our runs, under 1% of the halogen-rich crystals that began from a measured structure were metals without moments. So the real crystal may distort, split its valences or take moments, and have a gap, though HSE06 seldom opened one in such a metal's own structure."]}, "run_times": {"this_property": ["Our DFT code, r²SCAN+rVV10 single point with density of states (15 atoms, 144 k-points, 800-point k-mesh for the density of states): 21 s on 16 vCPUs (AMD EPYC)."]}}